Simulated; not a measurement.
{"formula": "Hg2Cd2ZnTe5", "space_group": "I-4m2", "property": "Seebeck coefficient against doping and temperature", "of": {"carriers": "holes"}, "method": {"name": "Boltzmann equation at a constant relaxation time, on HSE06's bands with spin–orbit coupling, as our own script fitted them to its levels and r²SCAN's", "program": "The DFT code and BoltzTraP2 26.3.1", "known_error": "In our tests on 16 doped crystals with gaps under 1 eV in r²SCAN, it missed 66 measured coefficients by 20 μV/K in the median, and nine in ten by under 70. Our checks add no k-points between the lines that a note describes, so a value can occasionally be off by several times what they show, above all where many bands cross near an edge, as in a supercell."}, "notes": ["Each mass is that of one parabolic band with as many holes and the same conductivity or Seebeck coefficient. Those are of the holes alone, and count the undoped crystal's own among them.", "The values without an axis are for grains of all orientations side by side.", "While one sign of carrier conducts, the coefficient depends on how the relaxation time changes with energy, and not on its length. The second set of values has scattering in proportion to the density of states, which in doped crystals missed measurements by more, nearly always falling short, and sometimes had the wrong sign.", "The highest power factor is sought among the dopings of 10¹⁷ to 10²¹ per cm³ that give the coefficient the carriers' own sign, and leave the Fermi level within 0.5 eV of the gap.", "Doping only moves the Fermi level in the static crystal's bands, which is crude at 10²¹ per cm³. Phonon drag and polarons are left out, and whether the crystal can be so doped or so heated isn't calculated.", "The remaining notes are on the crystal's structure and ground state.", "The ground state's two gaps alone don't show whether spin–orbit coupling has inverted the bands.", "With spin–orbit coupling a gap in r²SCAN+rVV10 is usually too narrow, unless the bands are inverted, so it needn't be nearer the real one than the gap without."], "caution": "Some of these results are doubtful; see the notes after them.", "structure": {"cell": {"a": 4.536, "c": 32.356}, "sites": [["Hg", "4e", 0, 0, 0.1985], ["Cd", "4e", 0, 0, 0.4046], ["Zn", "2a", 0, 0, 0], ["Te", "2c", 0, 0.5, 0.25], ["Te", "4f", 0, 0.5, 0.0438], ["Te", "4f", 0, 0.5, 0.6467]], "relaxed_in": "r²SCAN+rVV10", "starting_structure": "a calculated one, made by putting other elements into a structure from the Materials Project or the Crystallography Open Database and relaxing it with the learned potential PET-OMat"}, "values": {"net_doping_per_cm3": [1e+18, 1e+19, 1e+20, 1e+21], "seebeck_coefficient_microvolt_per_K": {"300 K": [401, 227, 92, 28], "600 K": [523, 332, 158, 53], "900 K": [234, 388, 209, 77]}, "seebeck_coefficient_with_scattering_by_density_of_states_microvolt_per_K": {"300 K": [277, 116, 46, 5], "600 K": [353, 234, 98, 16], "900 K": [-377, 188, 141, 30]}, "seebeck_coefficient_by_axis_microvolt_per_K": {"a": {"300 K": [396, 225, 101, 25], "600 K": [533, 342, 171, 50], "900 K": [277, 400, 218, 74]}, "c": {"300 K": [417, 231, 66, 40], "600 K": [493, 301, 110, 72], "900 K": [100, 345, 167, 95]}}, "conductivity_over_relaxation_time_1e18_per_ohm_m_s": {"300 K": [0.063, 0.57, 4.8, 35], "600 K": [0.05, 0.49, 4.4, 34], "900 K": [0.068, 0.43, 4.1, 33]}, "conductivity_over_relaxation_time_by_axis_1e18_per_ohm_m_s": {"a": {"300 K": [0.07, 0.63, 5.3, 45], "600 K": [0.056, 0.55, 5.2, 44], "900 K": [0.078, 0.52, 5.0, 43]}, "c": {"300 K": [0.049, 0.47, 3.8, 16], "600 K": [0.036, 0.35, 2.7, 15], "900 K": [0.049, 0.26, 2.2, 15]}}, "undoped_seebeck_coefficient_microvolt_per_K": {"300 K": -764, "600 K": -398, "900 K": -268}, "undoped_seebeck_coefficient_with_scattering_by_density_of_states_microvolt_per_K": {"300 K": -1009, "600 K": -502, "900 K": -329}, "undoped_seebeck_coefficient_by_axis_microvolt_per_K": {"a": {"300 K": -740, "600 K": -381, "900 K": -247}, "c": {"300 K": -818, "600 K": -438, "900 K": -316}}, "undoped_conductivity_over_relaxation_time_1e18_per_ohm_m_s": {"300 K": 7.2e-06, "600 K": 0.0074, "900 K": 0.094}, "undoped_conductivity_over_relaxation_time_by_axis_1e18_per_ohm_m_s": {"a": {"300 K": 7.5e-06, "600 K": 0.0077, "900 K": 0.099}, "c": {"300 K": 6.7e-06, "600 K": 0.0068, "900 K": 0.085}}, "undoped_carriers_of_each_sign_per_cm3": {"300 K": 15000000000000.0, "600 K": 1.8e+16, "900 K": 2.7e+17}, "fermi_level_below_the_valence_band_top_eV": {"300 K": [-0.04, 0.02, 0.13, 0.45], "600 K": [-0.17, -0.05, 0.1, 0.44], "900 K": [-0.32, -0.14, 0.06, 0.43]}, "conductivity_mass_in_electron_masses": {"300 K": [0.45, 0.49, 0.59, 0.8], "600 K": [0.57, 0.58, 0.65, 0.82], "900 K": [0.65, 0.65, 0.69, 0.85]}, "seebeck_mass_in_electron_masses": {"300 K": [0.49, 0.56, 0.7, 0.92], "600 K": [0.65, 0.66, 0.71, 0.89], "900 K": [0.71, 0.71, 0.75, 0.89]}, "highest_power_factor_over_relaxation_time_1e10_W_per_m_K2_s": {"300 K": 4.3, "600 K": 11, "900 K": 21}, "doping_at_that_power_factor_per_cm3": {"300 K": 6e+19, "600 K": 1e+20, "900 K": 5e+20}, "seebeck_coefficient_at_that_power_factor_microvolt_per_K": {"300 K": 121, "600 K": 143, "900 K": 107}, "gap_of_these_bands_eV": 0.6}, "ground_state": {"method": "r²SCAN+rVV10", "program": "dft", "energy_above_hull_meV_per_atom": 11, "magnetic_order": "none"}, "notes_on_the_results": {"notes": ["The bands are r²SCAN's, corrected by a fit to HSE06's own levels at 36 k-points. Near the edges the fit misses a point that is left out of it by about 2 meV, on average.", "The bands have a gap of 0.60 eV, against a gap of 0.25 eV in r²SCAN with spin–orbit coupling.", "The sums count the calculated bands' states within 1.2 eV of the band edges, with BoltzTraP2's limit on the Fermi function's argument (fd._FD_XMAX) set to 60. For the second set, our script finds the mean squared velocity at each energy in bins of 0.005 meV, on up to eight randomly shifted k-meshes.", "BoltzTraP2 interpolated the bands from 289 k-points that symmetry leaves distinct, and misses further points near the edges by about 1 meV. The crystal's lattice planes lie up to 16.2 Å apart, so each k-point near a band edge was put on a line of 16 across the zone, at right angles to those planes. As a check, the sums were repeated with lines of half as many, and with a Fourier series that is smoother from one line to the next, each time with other random shifts. That changes the given tables of Seebeck coefficients and conductivities by 2% or less, with a coefficient's size taken as at least 86 μV/K and at most 500.", "The undoped crystal's own electrons and holes change the coefficient by 10 μV/K or more up to 10¹⁸ per cm³ at 900 K, and the second set's often at heavier doping and lower temperature too. Those values hang on the gap, and on giving electrons and holes the same relaxation time.", "The undoped values hang on the gap, and the coefficient above all on the assumption that electrons and holes have the same relaxation time. At 300 and 600 K they hold only for a perfect crystal, since a real one's defects can outnumber so few carriers.", "The remaining notes are on the crystal's structure and ground state.", "In r²SCAN+rVV10, a gap as narrow as this crystal's is often half the real one, or less."]}, "run_times": {"this_property": ["r²SCAN single point, 2 runs (10 atoms): 9 s (25 k-points) and 17 s (128 k-points) on 4 vCPUs (AMD EPYC).", "r²SCAN single point with band energies, 2 runs (10 atoms, 81 k-points): 14 s (bands at 3 k-points) and 31 s (bands at 53 k-points) on 4 vCPUs (AMD EPYC).", "r²SCAN+SOC single point with band energies, 9 runs (10 atoms, 81 k-points): from 22 s (bands at 6 k-points) to 88 s (bands at 64 k-points) on 16 vCPUs, summing to 8.1 min.", "Gaussian-process model of a hybrid's correction to the bands, 3 runs: 2 s each on 4 vCPUs (AMD EPYC), summing to 6 s.", "HSE06+SOC single point with band energies, 5 runs (10 atoms, 25 k-points, bands at 6 k-points, light settings): 2.9 to 3.5 min each on 32 vCPUs (AMD EPYC), summing to 16 min.", "BoltzTraP2, band interpolation and Boltzmann transport, 3 runs (10 atoms, 12 bands): from 16 s (289 irreducible k-points) to 22 s (184 irreducible k-points) on 4 vCPUs (AMD EPYC), summing to 57 s.", "Together these used 11 vCPU-hours."]}}